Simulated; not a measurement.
{"formula": "La2CoCu3", "space_group": "Pmm2", "property": "altermagnetism and spin splitting", "method": {"name": "r²SCAN", "program": "dft", "known_error": "Its classing of a given order agreed with a second analysis for all 137 antiferromagnets in our tests, so it is as sure as the calculated order and structure."}, "notes": ["The remaining notes are on the crystal's structure and ground state.", "r²SCAN puts the magnetic metals Cr, Fe and Co too low in energy beside many of their compounds, so one that has been made can seem unstable, most of all where that element is among its competing phases.", "r²SCAN can give a metal moments that are too large, or that the real one lacks, and can choose the wrong order."], "values": {"is_altermagnet": false, "largest_spin_moment_within_a_sphere_μB": 1.52}, "structure": {"cell": {"a": 3.908, "b": 4.368, "c": 7.199}, "sites": [["La", "1a", 0, 0, 0], ["La", "1b", 0, 0.5, 0.4825], ["Co", "1c", 0.5, 0, 0.3167], ["Cu", "1c", 0.5, 0, 0.6545], ["Cu", "1d", 0.5, 0.5, 0.1589], ["Cu", "1d", 0.5, 0.5, 0.8186]], "relaxed_in": "r²SCAN", "starting_structure": "a calculated one from the Alexandria database"}, "ground_state": {"method": "r²SCAN", "program": "dft", "energy_above_hull_meV_per_atom": 76, "magnetic_order": "antiferromagnetic"}, "notes_on_the_results": {"notes": ["In the calculated order, spins are parallel out to 5.86 Å, and opposed in all of the Co–Co pairs at 7.20 Å and in none at 7.82 Å. The real crystal's pattern can be another.", "It isn't an altermagnet, since a translation takes one spin's atoms to the other's, which makes the two spins' bands the same at every k-point. None of the orders that were searched is one."]}}